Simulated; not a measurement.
{"formula": "Li4MnFe3(BO3)4", "space_group": "P1", "property": "orbital make-up of the electronic states", "method": {"name": "r²SCAN+U (U = 1.7 eV on Mn and 2.5 eV on Fe), with Löwdin's projections of the states", "program": "our DFT code", "known_error": "In our tests on eleven compounds of Cr to Ni, VASP's U, which acts on other orbitals than our DFT code's, gave the d states 1 to 9 points more of the valence edge, in one made the lowest empty state another band's, and moved the d states' centre up by up to 0.4 eV and the anion's p down by up to 0.6 in the five where those were compared, while another choice of orbitals often changes a share by 10 to 60% of itself."}, "notes": ["Our DFT code projects the states on free atoms' orbitals, made orthogonal by Löwdin's method, and our own script averages over energy, so counts and shares are approximate.", "A shell's centre is the mean energy of the middle 80% of its filled states, over all its element's atoms, and its marks are the means around their 10% and 90% points. Its count includes its share of the bonds, so a formally empty shell has one too.", "What a shell has below the lowest energy that is counted, as in the 2s bands of N, O and F, is left out, so its count can be short.", "Energies are from the valence-band top, and states are counted down to −12 eV. A shell may have gaps between its marks, so its centre is a mean and needn't be a level. Weight in a distant band can pull a mark far out, and the centre too.", "The U lowers the filled states of the shell that it acts on and raises the empty ones, so these figures depend on its size.", "The shares of the highest filled and the lowest empty state are means over any states that are degenerate with them. Those within 0.3 eV can differ, since a flatter band nearby can outweigh that state.", "The rest of the states lies in shells that aren't named, such as most elements' outer s, or in no orbital, as between the atoms. At the lowest empty state it is so large that the named shells are a poor description. Most metals' empty p shells aren't projected on, so their neighbours' counts and shares take in part of that weight.", "The remaining notes are on the crystal's structure and ground state.", "In our tests on oxides, the gap in r²SCAN with a U missed measured ones by 0.5 eV on average, and was about as often too wide as too narrow.", "r²SCAN+U can choose the wrong magnetic order, or give one to a crystal that really has none."], "caution": "The crystal's structure or ground state is in some doubt; see the notes after the results.", "values": {"filled_shells": {"Mn 3d": {"electrons_per_atom": 5.2, "centre_eV": -2.77, "lower_mark_eV": -5.4, "upper_mark_eV": -1.0}, "Fe 3d": {"electrons_per_atom": 6.2, "centre_eV": -3.46, "lower_mark_eV": -6.3, "upper_mark_eV": -0.5}, "B 2p": {"electrons_per_atom": 1.0, "centre_eV": -6.23, "lower_mark_eV": -7.2, "upper_mark_eV": -4.0}, "O 2p": {"electrons_per_atom": 5.1, "centre_eV": -4.58, "lower_mark_eV": -7.5, "upper_mark_eV": -2.1}}, "shares_within_0.3_eV_of_the_valence_band_top_percent": {"Fe 3d": 90, "O 2p": 8, "the rest": 1}, "shares_within_0.3_eV_of_the_conduction_band_bottom_percent": {"Fe 3d": 80, "O 2p": 5, "B 2p": 2, "Mn 3d": 1, "the rest": 11}, "shares_of_the_highest_filled_state_percent": {"Fe 3d": 91, "O 2p": 8, "the rest": 1}, "shares_of_the_lowest_empty_state_percent": {"Fe 3d": 31, "O 2p": 3, "B 2p": 1, "the rest": 65}}, "structure": {"cell": {"a": 5.166, "b": 5.158, "c": 10.193, "alpha": 90.54, "beta": 90.74, "gamma": 119.95}, "sites": [["Li", "1a", 0, 0, 0], ["Li", "1a", 0.0129, 0.9886, 0.498], ["Li", "1a", 0.3235, 0.3314, 0.2509], ["Li", "1a", 0.34, 0.3068, 0.7508], ["Mn", "1a", 0.3337, 0.6582, 0.9684], ["Fe", "1a", 0.671, 0.9727, 0.716], ["Fe", "1a", 0.6614, 0.3241, 0.4699], ["Fe", "1a", 0.9826, 0.6543, 0.219], ["B", "1a", 0.3355, 0.6599, 0.4601], ["B", "1a", 0.6669, 0.9919, 0.2125], ["B", "1a", 0.6667, 0.3199, 0.9593], ["B", "1a", 1.0014, 0.6515, 0.7089], ["O", "1a", 0.0264, 0.9293, 0.6947], ["O", "1a", 0.0852, 0.6831, 0.4327], ["O", "1a", 0.2476, 0.6305, 0.7468], ["O", "1a", 0.3166, 0.3844, 0.4469], ["O", "1a", 0.3893, 0.2918, 0.9447], ["O", "1a", 0.4111, 0.7218, 0.1844], ["O", "1a", 0.6028, 0.9083, 0.4985], ["O", "1a", 0.6455, 0.2384, 0.2504], ["O", "1a", 0.7028, 0.0765, 0.9296], ["O", "1a", 0.7292, 0.3961, 0.6825], ["O", "1a", 0.9091, 0.5874, 0.0016], ["O", "1a", 0.9443, 0.0174, 0.1985]], "relaxed_in": "r²SCAN+U (U = 1.7 eV on Mn and 2.5 eV on Fe)", "starting_structure": "a calculated one from the Materials Project"}, "ground_state": {"method": "r²SCAN+U", "program": "our DFT code", "energy_above_hull_meV_per_atom": 2, "magnetic_order": "antiferromagnetic"}, "notes_on_the_results": {"notes": ["The remaining notes are on the crystal's structure and ground state.", "The lowest calculated mixture of competing phases rests on the fitted energy of Fe, with which that metal's compounds are usually off by 0.1 eV for each of its atoms, and seldom by over 0.3. Alloys and other metal-rich compounds of Fe are left out in r²SCAN+U, and one of them might lower the mixture.", "The electrons with a U may settle in several states, and this is the lowest that a search found in this cell."]}, "run_times": {"this_property": ["Our DFT code, r²SCAN+U single point with density of states (48 atoms, 45 k-points, 462-point k-mesh for the density of states, spin-polarised): 10 min on 16 vCPUs (AMD EPYC)."]}}